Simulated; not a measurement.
{"material": "A free film of rutile (P4₂/mnm) SnO2 with (110) faces, 4 layers of cations thick, in a 2×1 cell, at its crystal's own lattice, with 2 × (O replaced by NH) on each face of the cell", "series": ["A free film of rutile (P4₂/mnm) SnO2 with (110) faces, 4 layers of cations thick, in a 2×1 cell, at its crystal's own lattice, with both faces ended alike. What changes is the ending.", "A free film of a compound in the phase rutile (P4₂/mnm) with (110) faces, 4 layers of cations thick, in a 2×1 cell, at its crystal's own lattice, with 2 × (O replaced by NH) on each face of the cell. What changes is the compound."], "method": "Plane-wave PAW DFT in VASP 6.6.1, with static nuclei and a 600 eV cutoff, on a neutral periodic film of Sn16O28N4H4 with 14 Å of vacuum and a dipole correction. It was cut from the crystal's r²SCAN+rVV10 structure (indexed on a cell of 4.748, 4.748 and 3.201 Å at 90.0°, 90.0° and 90.0°), with a face of 6.401 × 6.715 Å at 90.0°. Energies are on a 2×2 k-mesh that is shifted off Γ. Levels are on a 3×4 one with Γ, which can miss a band's edge, and so are HSE06's energies, as differences from r²SCAN+rVV10's. One-shot HSE06 is HSE06's energy and levels on r²SCAN+rVV10's orbitals, without self-consistency. There is no vibrational energy, substrate or electrode. The learned potential PET-MAD, with an electrostatic term of ours, relaxed 519 arrangements of a face on 1 cut of the crystal, with the inside held, and then 42 whole films. It also relaxed 4 starts made from the forms that like films take at another thickness or strain, in a smaller cell or in a like compound. With steps from PET-MAD, r²SCAN+rVV10 relaxed 1 structure. No larger cell was searched, and no other phase unless this film or a like one fell into it. Its cations were cut only as they can be in the face's smallest cell. Every atom was free, with no symmetry. The other functionals' values are single points on that structure and on its crystal's. By our own marks, a film keeps its phase if at most a twentieth of its middle layers' bonds break, as few are new, and as vectors they lie within 0.35 Å of the crystal's on average. A bond that moves by over 1.2 Å counts as broken.", "known_errors": ["We have no measured energy for this sort of ending.", "The crystals' ionisation energies in HSE06, one-shot or self-consistent, against 9 from photoemission on oxides and GaN: 7% off on average (our mark is 10%), and 3 are too large in size; the changes between them are 71% off (mark 50%), and 24 of 27 go the right way. This missed our marks.", "A search with twice the effort, from another seed, found a lower form, by over 0.02 J/m², in 3 of 34 films with an ending or moved ions that keep their phase. The largest gain was 0.09 J/m², or 8% of their mean surface energy.", "The records give the forms so found, but a film with no such start may have missed as much.", "With hydrogen on the faces, the levels depend on which of several nearly tied arrangements is lowest. In 33 of our first 94 watered films with several forms, those within 0.1 eV of each other differed by over 0.5 eV in the vacuum's step, and by up to 1.9 eV, or 30% of an ionisation energy.", "In PBEsol, Quantum ESPRESSO's energies for each area differ from VASP's by 1.1% on average, in 82 of our bare films.", "On average over the 16 of our bare SnO2 films that had both, one-shot HSE06 differs from self-consistent HSE06 by 1.1% in the energy for each area, +0.05 eV (+0.6%) in the ionisation energy and +0.01 eV (+0.5%) in the gap."], "thickness_at_the_crystal's_density_nm": 1.34, "r²SCAN+rVV10_phase": "Of the 60 bonds that its middle has as cut, it has broken 0, and it has made 0 new. As vectors they lie 0.07 Å from the crystal's. The coordination there is 6.0. So it keeps its phase.", "energies": {"about": "The film's energy over that of its crystal and the gases, for the area of its two faces, so it's their mean. The cell takes up 4 NH3 and gives off 4 H2O, as free molecules at 0 K.", "surface_energy_J_per_m2": {"r²SCAN+rVV10": 1.695, "r²SCAN": 1.509, "PBEsol": 1.263, "LDA": 1.449, "one-shot HSE06": 1.353, "spread_as_percent_of_the_main_value": 25}, "the_compound's_usual_phase": "rutile (P4₂/mnm)", "the_film's_energy_over_that_phase's_crystal_and_the_gases_meV_per_cation": {"r²SCAN+rVV10": 568.5, "r²SCAN": 506.2, "PBEsol": 423.6, "LDA": 486.0, "one-shot HSE06": 453.7}, "coverage": "4.65 × (O replaced by NH) per nm²", "energy_of_the_change_from_the_bare_film_eV": {"for": "each (O replaced by NH)", "r²SCAN+rVV10": 0.241, "r²SCAN": 0.276, "PBEsol": 0.17, "LDA": 0.139, "one-shot HSE06": 0.184, "methods_agree_on_the_sign": "yes"}}, "r²SCAN+rVV10_stress": {"about": "The film's stress beyond its crystal's, as the mean of its two faces. It's positive where a face would shrink, and x is along the cell's first axis.", "surface_stress_N_per_m": {"xx": 2.0, "yy": -0.29, "xy": 0.0}}, "levels_eV": {"the_top's_vacuum_over_the_bottom's": {"r²SCAN+rVV10": 0.0, "r²SCAN": 0.0, "PBEsol": 0.0, "LDA": 0.0}, "about_the_edges": "Against the vacuum beside each face. The film's own edges are its last filled and first empty levels, wherever in the film they lie. The crystal's edges are those of the bulk, placed by the mean potential at the middle layers' cations, so they leave out surface states and confinement.", "the_film's_own_edges": {"r²SCAN+rVV10": {"top": {"ionisation_energy": 5.91, "electron_affinity": 4.55}, "bottom": {"ionisation_energy": 5.92, "electron_affinity": 4.55}, "gap": 1.37}, "one-shot HSE06": {"top": {"ionisation_energy": 6.68, "electron_affinity": 4.36}, "bottom": {"ionisation_energy": 6.68, "electron_affinity": 4.36}, "gap": 2.32}}, "the_crystal's_edges": {"r²SCAN+rVV10": {"top": {"ionisation_energy": 6.65, "electron_affinity": 4.87}, "bottom": {"ionisation_energy": 6.65, "electron_affinity": 4.87}, "gap": 1.78}, "one-shot HSE06": {"top": {"ionisation_energy": 7.52, "electron_affinity": 4.65}, "bottom": {"ionisation_energy": 7.52, "electron_affinity": 4.66}, "gap": 2.87}}, "change_in_the_crystal's_ionisation_energy_from_the_bare_film_as_the_faces'_mean": {"r²SCAN+rVV10": -1.67, "one-shot HSE06": -1.67, "methods_agree_on_the_sign": "yes"}}, "r²SCAN+rVV10_structure": {"about": "Coordinations are Hoppe's effective ones, with their weighted bond lengths. An anion's charge is Bader's, with its hydrogens'. A face's anions are those down to 1.2 Å under its outer layer of cations.", "space_group_within_0.05_A": "P2_1", "its_cut_leaves_two_like_faces": true, "the_crystal": {"coordination": 6.0, "bond_A": 2.061, "bader_charge_e": 2.61, "anions": ["8 O on 3 cations at 2.06 Å, -1.30 e"]}, "layers_of_cations_from_the_top": {"coordination": [5.4, 6.0, 6.0, 5.4], "bond_A": [2.073, 2.062, 2.062, 2.073], "bader_charge_e": [2.44, 2.6, 2.6, 2.44]}, "spacings_between_them_A": [3.376, 3.359, 3.376], "their_changes_from_the_crystal's_percent": [0.6, 0.0, 0.6], "each_face's_anions_and_any_foreign_ones_inside": {"top": ["1 N on 3 cations at 2.05 Å, -1.51 e", "1 NH2 on 2 cations at 2.17 Å, -0.49 e", "1 O on 2 cations at 1.99 Å, -1.25 e", "4 O on 3 cations at 2.09 Å, -1.29 e"], "bottom": ["1 N on 3 cations at 2.05 Å, -1.51 e", "1 NH2 on 2 cations at 2.17 Å, -0.49 e", "1 O on 2 cations at 1.99 Å, -1.25 e", "4 O on 3 cations at 2.09 Å, -1.29 e"]}, "cell_A": [[6.401, 0.0, 0.0], [0.0, 6.715, 0.0], [0.0, 0.0, 28.5]], "fractional_positions": {"H": "0.0050 0.8975 0.7540; 0.0062 0.1410 0.7523; 0.4937 0.6408 0.2477; 0.4952 0.3973 0.2460", "N": "0.0027 0.0168 0.7321; 0.7504 0.6892 0.6898; 0.7496 0.1886 0.3101; 0.4974 0.5164 0.2679", "O": "0.4934 0.0270 0.7261; 0.2493 0.6979 0.6827; 0.2452 0.3250 0.6816; 0.7544 0.3038 0.6774; 0.0029 0.9997 0.6356; 0.4965 0.0009 0.6325; 0.4979 0.5018 0.6022; 0.0022 0.5030 0.6010; 0.7508 0.8063 0.5605; 0.7511 0.1964 0.5601; 0.2491 0.1966 0.5595; 0.2493 0.8065 0.5592; 0.9987 0.5015 0.5104; 0.5014 0.5014 0.5101; 0.9986 0.0009 0.4899; 0.5013 0.0010 0.4896; 0.2507 0.3062 0.4409; 0.2510 0.6964 0.4404; 0.7490 0.6962 0.4399; 0.7492 0.3060 0.4396; 0.4978 0.0029 0.3990; 0.0021 0.0016 0.3978; 0.0035 0.5002 0.3675; 0.4971 0.4990 0.3644; 0.7457 0.8033 0.3226; 0.2548 0.8244 0.3184; 0.2508 0.1973 0.3173; 0.0066 0.5264 0.2739", "Sn": "0.7400 0.9967 0.6836; 0.2560 0.0098 0.6820; 0.5050 0.5083 0.6731; 0.9946 0.5139 0.6709; 0.0002 0.0013 0.5635; 0.5000 0.0015 0.5618; 0.7491 0.5012 0.5556; 0.2511 0.5015 0.5548; 0.2490 0.0013 0.4452; 0.7510 0.0009 0.4444; 0.0000 0.5012 0.4382; 0.4998 0.5011 0.4365; 0.5055 0.0134 0.3291; 0.9950 0.0078 0.3269; 0.2440 0.5092 0.3181; 0.7600 0.4962 0.3165"}}, "run_times": ["a crystal's r²SCAN+rVV10 relaxation in VASP, with steps from PET-MAD (6 atoms): 398 s on 16 vCPUs (AMD EPYC).", "a search of the faces with the learned potential PET-MAD, 5 runs (24 to 52 atoms): 132 to 418 s each on 16 vCPUs (AMD EPYC, Intel Xeon).", "a film's r²SCAN+rVV10 relaxation in VASP, with steps from PET-MAD, 2 runs (24 to 52 atoms): 646 to 1,025 s each on 16 vCPUs (AMD EPYC).", "relaxations with the learned potential PET-MAD, 2 runs (52 atoms): 30 to 47 s each on 8 vCPUs (AMD EPYC).", "a film's single points in VASP, in r²SCAN+rVV10, r²SCAN, PBEsol and the LDA, with Bader's charges by critic2, 2 runs (24 to 52 atoms): 675 to 1,763 s each on 16 vCPUs (AMD EPYC).", "a film's one-shot HSE06 single point in VASP, after one in r²SCAN+rVV10 (52 atoms): 1,970 s on 32 vCPUs (AMD EPYC).", "a crystal's single points in VASP, in r²SCAN+rVV10, r²SCAN, PBEsol and the LDA, with Bader's charges by critic2, 2 runs (6 to 12 atoms): 240 to 449 s each on 8 vCPUs (AMD EPYC).", "a crystal's one-shot HSE06 single point in VASP, after one in r²SCAN+rVV10, 3 runs (6 to 12 atoms): 343 to 900 s each on 16 vCPUs (AMD EPYC, Intel Xeon).", "a crystal's single points in VASP, in r²SCAN+rVV10, r²SCAN, PBEsol and the LDA, with Bader's charges by critic2 (6 atoms): 265 s on 16 vCPUs (Intel Xeon).", "a film's one-shot HSE06 single point in VASP, after one in r²SCAN+rVV10 (24 atoms): 1,050 s on 16 vCPUs (Intel Xeon).", "a molecule's r²SCAN+rVV10 relaxation in VASP, and its single points in the other functionals, 2 runs (3 to 4 atoms): 344 to 457 s each on 16 vCPUs (AMD EPYC, Intel Xeon)."]}